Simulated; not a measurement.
{"material": "amorphous Si₁O₁.₇₁N₀.₁₉ on In₂AsP", "family": "amorphous insulators on silicon, germanium and other cubic channels", "design": {"channel": "In2AsP", "host": "Si", "guest": null, "share": 0.5, "nitrogen": 0.1}, "what": "one periodic stack of amorphous Si₁O₁.₇₁N₀.₁₉ and In₂AsP(001), with two interfaces", "formula": "In48As20N12O110P20Si58", "method": "A stack is periodic, with two abrupt interfaces on In₂AsP(001), and has no native oxide, interlayer, hydrogen or fixed charge. Both of the channel's faces end in In. The insulator has just enough extra anions to take the electrons of the faces' cut bonds. The channel is an unstrained, ordered cell of eight atoms, and not a random alloy. The insulator was melted and quenched between the faces by the learned potential PET-MAD, with every mass set to 25 u, under restraints that keep the channel whole, its back bonds free of anions, the anions apart and the film unpolarised. Then r²SCAN relaxed it for up to about eight steps at one k-point, with the channel's inner planes held, and lined up the two sides by the potentials at their atoms. The insulator's edges are medians over 6 cells of the glass alone, which PET-MAD quenched and r²SCAN relaxed. They are from PBE0 with 1/ε∞ of exact exchange, in one snapshot of PET-MAD's zero-point and 300 K vibrations. The channel's edges are HSE06's at r²SCAN's lattice, with the valence edge raised as spin–orbit coupling raises r²SCAN's. The code is our DFT code, but for the channel's lattice and spin–orbit shift and the glass's ε∞, which are VASP's.", "check_against_measurements": {"summary": "This method failed its check, against internal photoemission from one group on 12 channels and photoemission from seven groups on silicon. Between channels, a change in the insulator's conduction edge over the channel's valence edge was 0.68 eV off (root mean square), where 0.5 was allowed and predicting no change gives 0.70. A change of insulator was 0.69 eV off for electrons, against 0.64, and 0.87 for holes, against 0.92. Without silica, both were about twice as far off as predicting no change. Against internal photoemission, the conduction edges of insulators other than silica lay 0.5 eV too low on silicon, on average, and 0.5 eV too high on germanium. Barriers for holes were 0.7 eV too high on average, and Al₂O₃'s and HfO₂'s on silicon 0.9 to 2.3 eV too high. Nine of the alloy channels weren't compared, SiGe among them. The channel's gap, which the barrier for electrons subtracts, is unchecked, as are the density, the permittivity and the bonds.", "properties": {}}, "caveats": ["The potential feels no long-range field, and it sets where the ions near the interface end up, and so the interface's dipole. Melting eight pairs again in r²SCAN moved their mean barriers by up to 0.7 eV, and the standard errors leave that out.", "A stack has a gap if r²SCAN gives it over 0.3 eV at its one k-point. The others are averaged in, and the mean is unsound if they are the majority.", "By our own rule, a cell is partly crystallised if its cations' strongest Bragg peak is over half a perfect crystal's. Glassy ones have 0.15 to 0.4 of it, and some lie between.", "The hybrid's gaps of these glasses can miss those of real films by about 2 eV either way. Silica's is 9.9 eV against a measured 8.9 (Afanas'ev and Stesmans, 2000)."], "this_stack": {"electron_barrier_ev": 4.808, "hole_barrier_ev": 2.994, "r2scan_gap_at_one_k_point_ev": 0.133}, "mean_of_all_stacks": {"electron_barrier_ev": 4.874, "hole_barrier_ev": 2.929, "percent_with_a_gap": 50.0}, "partly_crystallised": false, "strongest_bragg_peak_of_the_cations": 0.232, "mean_atom_of_the_channel_faces": {"bonds_to_insulator_anions": 2.125, "bonds_to_insulator_cations": 0.062, "bonds_along_the_face": 0.0, "share_with_under_four_bonds": 0.062}, "largest_force_left_ev_angstrom": 0.12, "quench_ps": 13.8, "structure_from_learned_potential": {"lattice_angstrom": [[12.012, 0.0, 0.0], [0.0, 12.012, 0.0], [0.0, 0.0, 34.272]], "sites_fractional": [["In", 0.9897, 0.9238, 0.4432], ["In", 0.2245, 0.2238, 0.425], ["In", 0.9968, 0.5027, 0.4421], ["In", 0.3119, 0.8001, 0.434], ["In", 0.5103, 0.0173, 0.4301], ["In", 0.7385, 0.2428, 0.4161], ["In", 0.5186, 0.577, 0.4584], ["In", 0.7262, 0.7589, 0.4385], ["P", 0.1109, 0.3748, 0.3934], ["As", 0.3815, 0.1339, 0.386], ["P", 0.1375, 0.867, 0.3939], ["As", 0.3913, 0.6281, 0.3954], ["P", 0.617, 0.3926, 0.3926], ["As", 0.8964, 0.1078, 0.3984], ["P", 0.6346, 0.8901, 0.389], ["As", 0.8737, 0.6354, 0.3982], ["In", 0.0014, 0.2461, 0.3491], ["In", 0.2452, 0.0003, 0.3486], ["In", 0.0055, 0.7475, 0.3505], ["In", 0.2487, 0.5026, 0.3529], ["In", 0.5166, 0.2641, 0.3471], ["In", 0.7577, 0.0093, 0.3483], ["In", 0.5107, 0.7554, 0.3498], ["In", 0.7496, 0.5056, 0.3512], ["P", 0.125, 0.125, 0.3067], ["As", 0.375, 0.375, 0.3067], ["P", 0.125, 0.625, 0.3067], ["As", 0.375, 0.875, 0.3067], ["P", 0.625, 0.125, 0.3067], ["As", 0.875, 0.375, 0.3067], ["P", 0.625, 0.625, 0.3067], ["As", 0.875, 0.875, 0.3067], ["In", 0.004, 0.0, 0.2629], ["In", 0.246, 0.25, 0.2629], ["In", 0.004, 0.5, 0.2629], ["In", 0.246, 0.75, 0.2629], ["In", 0.504, 0.0, 0.2629], ["In", 0.746, 0.25, 0.2629], ["In", 0.504, 0.5, 0.2629], ["In", 0.746, 0.75, 0.2629], ["P", 0.125, 0.375, 0.219], ["As", 0.375, 0.125, 0.219], ["P", 0.125, 0.875, 0.219], ["As", 0.375, 0.625, 0.219], ["P", 0.625, 0.375, 0.219], ["As", 0.875, 0.125, 0.219], ["P", 0.625, 0.875, 0.219], ["As", 0.875, 0.625, 0.219], ["In", 0.004, 0.25, 0.1752], ["In", 0.246, 0.0, 0.1752], ["In", 0.004, 0.75, 0.1752], ["In", 0.246, 0.5, 0.1752], ["In", 0.504, 0.25, 0.1752], ["In", 0.746, 0.0, 0.1752], ["In", 0.504, 0.75, 0.1752], ["In", 0.746, 0.5, 0.1752], ["P", 0.125, 0.125, 0.1314], ["As", 0.375, 0.375, 0.1314], ["P", 0.125, 0.625, 0.1314], ["As", 0.375, 0.875, 0.1314], ["P", 0.625, 0.125, 0.1314], ["As", 0.875, 0.375, 0.1314], ["P", 0.625, 0.625, 0.1314], ["As", 0.875, 0.875, 0.1314], ["In", 0.9993, 0.0043, 0.0885], ["In", 0.2463, 0.2476, 0.0923], ["In", 0.0006, 0.5082, 0.0884], ["In", 0.2477, 0.7455, 0.0889], ["In", 0.511, 0.9949, 0.0857], ["In", 0.7381, 0.2535, 0.0897], ["In", 0.5028, 0.4988, 0.0864], ["In", 0.7478, 0.7508, 0.0869], ["P", 0.1198, 0.3651, 0.0524], ["As", 0.3607, 0.1184, 0.0487], ["P", 0.1188, 0.8672, 0.05], ["As", 0.3615, 0.6117, 0.0404], ["P", 0.6163, 0.3643, 0.0417], ["As", 0.8536, 0.1202, 0.0476], ["P", 0.6394, 0.8747, 0.0382], ["As", 0.8806, 0.6351, 0.0419], ["In", 0.9901, 0.2484, 0.0122], ["In", 0.2277, 0.994, 0.0069], ["In", 0.99, 0.7822, 0.9984], ["In", 0.2318, 0.4629, 0.0021], ["In", 0.4819, 0.234, 0.0025], ["In", 0.774, 0.994, 0.9905], ["In", 0.4879, 0.7572, 0.006], ["In", 0.761, 0.4839, 0.0077], ["O", 0.3217, 0.746, 0.7371], ["O", 0.6539, 0.3008, 0.9238], ["Si", 0.2657, 0.9752, 0.915], ["O", 0.102, 0.294, 0.5301], ["O", 0.9271, 0.4445, 0.847], ["Si", 0.887, 0.2057, 0.7804], ["O", 0.8835, 0.4467, 0.4819], ["O", 0.8341, 0.8669, 0.4716], ["N", 0.6231, 0.3448, 0.8442], ["Si", 0.245, 0.5085, 0.8755], ["O", 0.448, 0.7543, 0.8696], ["N", 0.7128, 0.2193, 0.6036], ["O", 0.4336, 0.6602, 0.594], ["Si", 0.848, 0.7938, 0.7007], ["Si", 0.0536, 0.7872, 0.6563], ["O", 0.3436, 0.9783, 0.6355], ["Si", 0.2619, 0.9726, 0.8286], ["Si", 0.6706, 0.0357, 0.5293], ["O", 0.5924, 0.5061, 0.9], ["O", 0.8518, 0.8089, 0.8719], ["Si", 0.1603, 0.0414, 0.4993], ["O", 0.0077, 0.9687, 0.7561], ["O", 0.716, 0.4176, 0.7772], ["O", 0.4972, 0.3198, 0.4905], ["Si", 0.5273, 0.7846, 0.9055], ["Si", 0.026, 0.0238, 0.957], ["Si", 0.5104, 0.7543, 0.5733], ["Si", 0.3797, 0.375, 0.5005], ["O", 0.5966, 0.565, 0.6839], ["Si", 0.7539, 0.4551, 0.4931], ["O", 0.4432, 0.5743, 0.7377], ["Si", 0.4613, 0.9866, 0.9599], ["O", 0.5896, 0.5602, 0.8096], ["Si", 0.9897, 0.4353, 0.9532], ["O", 0.6332, 0.7042, 0.5659], ["O", 0.7384, 0.8707, 0.7015], ["N", 0.8999, 0.3138, 0.7508], ["Si", 0.9843, 0.4393, 0.6024], ["Si", 0.6351, 0.6695, 0.7857], ["N", 0.024, 0.7948, 0.4896], ["Si", 0.6851, 0.1416, 0.751], ["O", 0.3542, 0.0481, 0.9397], ["O", 0.2768, 0.8369, 0.9133], ["O", 0.0053, 0.1562, 0.7946], ["O", 0.7304, 0.521, 0.5345], ["Si", 0.5188, 0.8377, 0.4928], ["O", 0.8123, 0.1045, 0.7604], ["O", 0.4528, 0.3905, 0.704], ["O", 0.0789, 0.1075, 0.9909], ["O", 0.529, 0.0793, 0.6171], ["Si", 0.9778, 0.7785, 0.8586], ["O", 0.9936, 0.6459, 0.8649], ["O", 0.3985, 0.902, 0.9909], ["Si", 0.3456, 0.6506, 0.6295], ["Si", 0.8231, 0.2459, 0.5802], ["N", 0.9335, 0.156, 0.5656], ["O", 0.0298, 0.307, 0.941], ["O", 0.6926, 0.0082, 0.5748], ["O", 0.1888, 0.112, 0.754], ["N", 0.1501, 0.9567, 0.9454], ["Si", 0.731, 0.1905, 0.9132], ["O", 0.6118, 0.9359, 0.5057], ["O", 0.7086, 0.7406, 0.8166], ["O", 0.6528, 0.7684, 0.8918], ["O", 0.1776, 0.0776, 0.4549], ["Si", 0.0478, 0.3851, 0.8475], ["O", 0.13, 0.7223, 0.6892], ["Si", 0.5738, 0.5648, 0.9421], ["O", 0.3601, 0.6534, 0.8055], ["Si", 0.6047, 0.239, 0.4919], ["Si", 0.1552, 0.6112, 0.573], ["N", 0.3743, 0.5078, 0.4869], ["O", 0.5109, 0.6908, 0.9412], ["O", 0.8317, 0.7147, 0.5299], ["O", 0.6151, 0.1629, 0.4522], ["O", 0.6855, 0.2592, 0.7272], ["O", 0.4564, 0.7921, 0.5323], ["O", 0.2836, 0.8407, 0.8309], ["O", 0.1343, 0.7367, 0.5559], ["O", 0.1365, 0.9952, 0.8153], ["O", 0.5364, 0.9252, 0.6721], ["O", 0.9289, 0.4925, 0.6407], ["O", 0.6262, 0.0462, 0.7255], ["N", 0.4224, 0.9037, 0.4643], ["O", 0.7835, 0.6011, 0.8706], ["Si", 0.3045, 0.1476, 0.7757], ["Si", 0.7749, 0.3601, 0.7388], ["O", 0.2957, 0.4008, 0.7614], ["O", 0.388, 0.5611, 0.6611], ["Si", 0.3937, 0.4057, 0.9376], ["O", 0.2757, 0.2948, 0.4797], ["O", 0.8037, 0.6201, 0.599], ["O", 0.0736, 0.3314, 0.605], ["O", 0.3, 0.4837, 0.9182], ["N", 0.9294, 0.9301, 0.9723], ["Si", 0.7479, 0.6393, 0.5566], ["O", 0.1149, 0.3867, 0.8071], ["O", 0.224, 0.6146, 0.6133], ["Si", 0.8988, 0.8174, 0.511], ["O", 0.8997, 0.3947, 0.9872], ["O", 0.6253, 0.1601, 0.7942], ["Si", 0.8807, 0.6208, 0.6375], ["Si", 0.9135, 0.0482, 0.5329], ["O", 0.8173, 0.2305, 0.8214], ["Si", 0.5845, 0.3711, 0.8907], ["O", 0.1198, 0.4616, 0.8786], ["Si", 0.4721, 0.5231, 0.6952], ["O", 0.0411, 0.2618, 0.8666], ["O", 0.9506, 0.8525, 0.6769], ["O", 0.7938, 0.0727, 0.5117], ["O", 0.2265, 0.1237, 0.5294], ["Si", 0.0836, 0.0605, 0.7782], ["O", 0.7716, 0.4576, 0.7059], ["O", 0.3334, 0.7706, 0.6503], ["O", 0.4561, 0.3374, 0.9037], ["O", 0.255, 0.6424, 0.8697], ["O", 0.99, 0.6986, 0.629], ["O", 0.1399, 0.8692, 0.6333], ["N", 0.5902, 0.7289, 0.4739], ["O", 0.3471, 0.0363, 0.7992], ["O", 0.6779, 0.5113, 0.4601], ["Si", 0.9787, 0.2262, 0.9062], ["Si", 0.656, 0.9702, 0.688], ["O", 0.277, 0.2376, 0.8104], ["O", 0.1456, 0.5264, 0.4693], ["O", 0.5105, 0.8634, 0.6007], ["O", 0.7158, 0.0372, 0.6522], ["Si", 0.4116, 0.6821, 0.763], ["O", 0.5942, 0.1484, 0.5265], ["O", 0.3423, 0.3333, 0.9737], ["O", 0.9076, 0.9168, 0.5447], ["Si", 0.2037, 0.7899, 0.722], ["O", 0.8993, 0.7797, 0.7447], ["O", 0.4797, 0.4857, 0.9623], ["Si", 0.1466, 0.7908, 0.5125], ["O", 0.0941, 0.5002, 0.9701], ["O", 0.2351, 0.9064, 0.6998], ["O", 0.6798, 0.5824, 0.9686], ["O", 0.9197, 0.505, 0.9211], ["O", 0.2688, 0.026, 0.8723], ["O", 0.7126, 0.3205, 0.497], ["O", 0.1043, 0.7296, 0.9564], ["Si", 0.2299, 0.2568, 0.5239], ["Si", 0.7197, 0.5804, 0.704], ["Si", 0.6871, 0.2165, 0.8318], ["O", 0.9851, 0.815, 0.814], ["Si", 0.6056, 0.4267, 0.8027], ["O", 0.5285, 0.7452, 0.7724], ["O", 0.0212, 0.0527, 0.5028], ["O", 0.5178, 0.9047, 0.927], ["Si", 0.0002, 0.8385, 0.7682], ["Si", 0.0161, 0.2745, 0.5656], ["O", 0.8487, 0.2511, 0.9034], ["Si", 0.9061, 0.5484, 0.8762], ["O", 0.3296, 0.3296, 0.5434], ["Si", 0.143, 0.8191, 0.9258], ["O", 0.1243, 0.7912, 0.7596], ["Si", 0.4131, 0.3437, 0.7462], ["O", 0.1972, 0.9171, 0.5121], ["O", 0.3036, 0.4405, 0.8401], ["Si", 0.3363, 0.7243, 0.8446], ["O", 0.5005, 0.3737, 0.7802], ["O", 0.7041, 0.6382, 0.7468], ["O", 0.2293, 0.5502, 0.5403], ["O", 0.0701, 0.8353, 0.8863], ["Si", 0.478, 0.9608, 0.631], ["N", 0.899, 0.3616, 0.5716], ["O", 0.996, 0.0988, 0.9188], ["O", 0.6778, 0.1441, 0.8722], ["O", 0.2436, 0.7132, 0.4889], ["Si", 0.6645, 0.0917, 0.6122], ["Si", 0.7473, 0.7293, 0.8615], ["O", 0.3907, 0.2086, 0.746], ["Si", 0.2485, 0.3684, 0.8041], ["O", 0.5375, 0.0819, 0.9782], ["Si", 0.2472, 0.5715, 0.4941], ["Si", 0.2623, 0.8856, 0.6537], ["N", 0.8136, 0.6656, 0.6792], ["O", 0.7441, 0.1017, 0.9465], ["O", 0.0432, 0.538, 0.5778]]}, "structure_after_r2scan": {"lattice_angstrom": [[12.012, 0.0, 0.0], [0.0, 12.012, 0.0], [0.0, 0.0, 34.272]], "sites_fractional": [["In", 0.9943, 0.9233, 0.4459], ["In", 0.2182, 0.2193, 0.4291], ["In", 0.9945, 0.5008, 0.4409], ["In", 0.3095, 0.8024, 0.436], ["In", 0.5085, 0.0172, 0.4313], ["In", 0.7392, 0.2469, 0.4204], ["In", 0.5152, 0.5791, 0.4605], ["In", 0.7246, 0.7607, 0.4407], ["P", 0.1091, 0.3699, 0.3941], ["As", 0.377, 0.1355, 0.3886], ["P", 0.1362, 0.8675, 0.3946], ["As", 0.3891, 0.6292, 0.3971], ["P", 0.6142, 0.3906, 0.3934], ["As", 0.893, 0.1074, 0.4014], ["P", 0.6328, 0.8897, 0.3899], ["As", 0.869, 0.6359, 0.3988], ["In", 0.9979, 0.2421, 0.3501], ["In", 0.2454, 0.0014, 0.3496], ["In", 0.0043, 0.7461, 0.3515], ["In", 0.2481, 0.5019, 0.3544], ["In", 0.5144, 0.261, 0.348], ["In", 0.7569, 0.0096, 0.3495], ["In", 0.5092, 0.7541, 0.3507], ["In", 0.7471, 0.5032, 0.3519], ["P", 0.125, 0.125, 0.3067], ["As", 0.375, 0.375, 0.3067], ["P", 0.125, 0.625, 0.3067], ["As", 0.375, 0.875, 0.3067], ["P", 0.625, 0.125, 0.3067], ["As", 0.875, 0.375, 0.3067], ["P", 0.625, 0.625, 0.3067], ["As", 0.875, 0.875, 0.3067], ["In", 0.004, 0.0, 0.2629], ["In", 0.246, 0.25, 0.2629], ["In", 0.004, 0.5, 0.2629], ["In", 0.246, 0.75, 0.2629], ["In", 0.504, 0.0, 0.2629], ["In", 0.746, 0.25, 0.2629], ["In", 0.504, 0.5, 0.2629], ["In", 0.746, 0.75, 0.2629], ["P", 0.125, 0.375, 0.219], ["As", 0.375, 0.125, 0.219], ["P", 0.125, 0.875, 0.219], ["As", 0.375, 0.625, 0.219], ["P", 0.625, 0.375, 0.219], ["As", 0.875, 0.125, 0.219], ["P", 0.625, 0.875, 0.219], ["As", 0.875, 0.625, 0.219], ["In", 0.004, 0.25, 0.1752], ["In", 0.246, 0.0, 0.1752], ["In", 0.004, 0.75, 0.1752], ["In", 0.246, 0.5, 0.1752], ["In", 0.504, 0.25, 0.1752], ["In", 0.746, 0.0, 0.1752], ["In", 0.504, 0.75, 0.1752], ["In", 0.746, 0.5, 0.1752], ["P", 0.125, 0.125, 0.1314], ["As", 0.375, 0.375, 0.1314], ["P", 0.125, 0.625, 0.1314], ["As", 0.375, 0.875, 0.1314], ["P", 0.625, 0.125, 0.1314], ["As", 0.875, 0.375, 0.1314], ["P", 0.625, 0.625, 0.1314], ["As", 0.875, 0.875, 0.1314], ["In", 1.0, 0.005, 0.0882], ["In", 0.246, 0.2484, 0.0915], ["In", 0.9999, 0.5092, 0.0878], ["In", 0.2471, 0.7461, 0.088], ["In", 0.5094, 0.9969, 0.0854], ["In", 0.7373, 0.2549, 0.0891], ["In", 0.5014, 0.5008, 0.0858], ["In", 0.7469, 0.7518, 0.0863], ["P", 0.1212, 0.369, 0.0511], ["As", 0.3622, 0.1214, 0.0471], ["P", 0.12, 0.8712, 0.0483], ["As", 0.3629, 0.6158, 0.039], ["P", 0.6175, 0.3682, 0.0408], ["As", 0.8575, 0.1244, 0.0474], ["P", 0.6401, 0.8805, 0.0376], ["As", 0.8832, 0.6397, 0.0409], ["In", 0.9896, 0.2556, 0.0101], ["In", 0.2275, 0.0005, 0.0047], ["In", 0.9893, 0.7898, 0.9962], ["In", 0.2321, 0.4699, 0.0006], ["In", 0.4849, 0.2376, 0.001], ["In", 0.7741, 0.0037, 0.9897], ["In", 0.4878, 0.7643, 0.0051], ["In", 0.7603, 0.4907, 0.0065], ["O", 0.3152, 0.7367, 0.7339], ["O", 0.66, 0.3205, 0.9249], ["Si", 0.2653, 0.984, 0.9136], ["O", 0.0985, 0.2876, 0.5365], ["O", 0.9314, 0.4533, 0.8456], ["Si", 0.8892, 0.2135, 0.7799], ["O", 0.88, 0.4414, 0.48], ["O", 0.8361, 0.8659, 0.4731], ["N", 0.6284, 0.3551, 0.8449], ["Si", 0.248, 0.5158, 0.8754], ["O", 0.4501, 0.7578, 0.8678], ["N", 0.7018, 0.2188, 0.605], ["O", 0.4323, 0.6554, 0.5928], ["Si", 0.8413, 0.8008, 0.7009], ["Si", 0.043, 0.7954, 0.6558], ["O", 0.3392, 0.9717, 0.6331], ["Si", 0.2642, 0.979, 0.8273], ["Si", 0.6714, 0.0368, 0.5309], ["O", 0.5913, 0.5199, 0.8993], ["O", 0.851, 0.8172, 0.871], ["Si", 0.1602, 0.0397, 0.5044], ["O", 0.013, 0.9771, 0.7534], ["O", 0.7199, 0.4274, 0.7781], ["O", 0.4891, 0.3174, 0.493], ["Si", 0.5269, 0.7912, 0.904], ["Si", 0.0248, 0.0325, 0.9553], ["Si", 0.5115, 0.7525, 0.5751], ["Si", 0.3734, 0.3766, 0.5034], ["O", 0.597, 0.5698, 0.6827], ["Si", 0.7519, 0.4549, 0.4928], ["O", 0.4487, 0.5768, 0.7377], ["Si", 0.4614, 0.9929, 0.9577], ["O", 0.5873, 0.568, 0.8094], ["Si", 0.9907, 0.445, 0.9522], ["O", 0.6318, 0.6996, 0.5651], ["O", 0.7287, 0.873, 0.7034], ["N", 0.901, 0.3187, 0.75], ["Si", 0.981, 0.4382, 0.6071], ["Si", 0.6309, 0.6777, 0.7854], ["N", 0.0256, 0.7963, 0.4924], ["Si", 0.6852, 0.1476, 0.7534], ["O", 0.3533, 0.0562, 0.9388], ["O", 0.2769, 0.8457, 0.9119], ["O", 0.0077, 0.1624, 0.7937], ["O", 0.7334, 0.5173, 0.535], ["Si", 0.5171, 0.8417, 0.4946], ["O", 0.8126, 0.1098, 0.7617], ["O", 0.4576, 0.3932, 0.7039], ["O", 0.079, 0.1148, 0.9894], ["O", 0.5221, 0.0742, 0.6166], ["Si", 0.9768, 0.7888, 0.8569], ["O", 0.9943, 0.656, 0.8622], ["O", 0.3999, 0.9083, 0.9888], ["Si", 0.3426, 0.6432, 0.6278], ["Si", 0.8197, 0.2422, 0.5864], ["N", 0.9296, 0.1514, 0.572], ["O", 0.0352, 0.3176, 0.9402], ["O", 0.6892, 0.0068, 0.5763], ["O", 0.1925, 0.1212, 0.7531], ["N", 0.1487, 0.9654, 0.9433], ["Si", 0.7375, 0.2102, 0.915], ["O", 0.6128, 0.9398, 0.5055], ["O", 0.7051, 0.7494, 0.8161], ["O", 0.6533, 0.7735, 0.8915], ["O", 0.1722, 0.0718, 0.459], ["Si", 0.0519, 0.394, 0.8465], ["O", 0.1178, 0.7293, 0.6887], ["Si", 0.5737, 0.5757, 0.9419], ["O", 0.3569, 0.6583, 0.8041], ["Si", 0.5983, 0.2388, 0.4929], ["Si", 0.1498, 0.6006, 0.5724], ["N", 0.3706, 0.5088, 0.4885], ["O", 0.5093, 0.7004, 0.9405], ["O", 0.8311, 0.7116, 0.5305], ["O", 0.607, 0.1647, 0.4527], ["O", 0.6837, 0.2653, 0.7298], ["O", 0.4582, 0.8002, 0.5352], ["O", 0.2862, 0.8474, 0.8297], ["O", 0.1364, 0.7302, 0.5584], ["O", 0.1395, 0.0012, 0.8133], ["O", 0.5258, 0.9319, 0.6757], ["O", 0.9272, 0.4972, 0.6445], ["O", 0.6235, 0.0526, 0.7282], ["N", 0.419, 0.9068, 0.4662], ["O", 0.7854, 0.6087, 0.8689], ["Si", 0.3082, 0.1544, 0.7753], ["Si", 0.777, 0.3657, 0.7399], ["O", 0.3025, 0.407, 0.7616], ["O", 0.3879, 0.5624, 0.6616], ["Si", 0.3969, 0.4133, 0.9374], ["O", 0.266, 0.2978, 0.4835], ["O", 0.8008, 0.6171, 0.6002], ["O", 0.0711, 0.3318, 0.6107], ["O", 0.3024, 0.4908, 0.9182], ["N", 0.928, 0.9381, 0.97], ["Si", 0.7481, 0.636, 0.5574], ["O", 0.1207, 0.3949, 0.8064], ["O", 0.2285, 0.5922, 0.6101], ["Si", 0.8987, 0.8165, 0.5131], ["O", 0.899, 0.4022, 0.9853], ["O", 0.6284, 0.1659, 0.7971], ["Si", 0.8779, 0.6242, 0.6388], ["Si", 0.9127, 0.0461, 0.5381], ["O", 0.8217, 0.2379, 0.8218], ["Si", 0.5883, 0.3844, 0.8908], ["O", 0.1222, 0.4708, 0.8779], ["Si", 0.4744, 0.5256, 0.695], ["O", 0.046, 0.2708, 0.8657], ["O", 0.9383, 0.8614, 0.6748], ["O", 0.7962, 0.0727, 0.5148], ["O", 0.2316, 0.1236, 0.5323], ["Si", 0.0866, 0.0687, 0.7767], ["O", 0.7687, 0.4624, 0.7065], ["O", 0.3167, 0.7637, 0.6462], ["O", 0.4609, 0.3464, 0.9036], ["O", 0.2568, 0.6494, 0.8692], ["O", 0.9841, 0.7038, 0.6284], ["O", 0.13, 0.8766, 0.6328], ["N", 0.5852, 0.7323, 0.4746], ["O", 0.3502, 0.0419, 0.798], ["O", 0.6758, 0.5165, 0.4609], ["Si", 0.9828, 0.2378, 0.9053], ["Si", 0.6475, 0.9745, 0.6909], ["O", 0.2816, 0.2439, 0.8103], ["O", 0.1519, 0.5381, 0.4601], ["O", 0.5156, 0.8533, 0.6059], ["O", 0.7065, 0.0373, 0.6541], ["Si", 0.409, 0.6845, 0.7616], ["O", 0.5948, 0.1492, 0.5276], ["O", 0.3456, 0.3392, 0.9729], ["O", 0.9039, 0.9133, 0.5476], ["Si", 0.199, 0.7903, 0.7211], ["O", 0.8991, 0.7895, 0.7438], ["O", 0.4816, 0.4945, 0.9621], ["Si", 0.1475, 0.7896, 0.516], ["O", 0.0932, 0.5108, 0.9701], ["O", 0.2358, 0.9042, 0.6984], ["O", 0.6791, 0.5944, 0.9686], ["O", 0.9232, 0.5158, 0.9196], ["O", 0.2708, 0.0337, 0.8707], ["O", 0.7068, 0.3209, 0.4943], ["O", 0.1045, 0.7381, 0.9543], ["Si", 0.227, 0.2569, 0.5286], ["Si", 0.7177, 0.5852, 0.7046], ["Si", 0.6926, 0.2257, 0.8336], ["O", 0.9821, 0.8296, 0.8129], ["Si", 0.6092, 0.435, 0.803], ["O", 0.5235, 0.7521, 0.7715], ["O", 0.023, 0.0537, 0.5096], ["O", 0.5158, 0.9131, 0.9239], ["Si", 0.0004, 0.8484, 0.7671], ["Si", 0.0132, 0.2696, 0.5725], ["O", 0.8541, 0.2694, 0.9031], ["Si", 0.9088, 0.5575, 0.8745], ["O", 0.3267, 0.3325, 0.5468], ["Si", 0.143, 0.8278, 0.9238], ["O", 0.1234, 0.7964, 0.7594], ["Si", 0.4192, 0.3484, 0.7465], ["O", 0.1982, 0.9157, 0.5172], ["O", 0.3082, 0.4466, 0.8405], ["Si", 0.3371, 0.7301, 0.8433], ["O", 0.5064, 0.3778, 0.7804], ["O", 0.7005, 0.6458, 0.7467], ["O", 0.2026, 0.5377, 0.5352], ["O", 0.0703, 0.8448, 0.8844], ["Si", 0.4741, 0.9569, 0.6325], ["N", 0.8955, 0.357, 0.5777], ["O", 0.9956, 0.1096, 0.9176], ["O", 0.6842, 0.1577, 0.8751], ["O", 0.2439, 0.7142, 0.4912], ["Si", 0.6572, 0.0901, 0.6136], ["Si", 0.7471, 0.7366, 0.8606], ["O", 0.3957, 0.2138, 0.7459], ["Si", 0.2543, 0.3751, 0.8042], ["O", 0.5407, 0.087, 0.9752], ["Si", 0.2419, 0.5722, 0.4918], ["Si", 0.2551, 0.8827, 0.6518], ["N", 0.8103, 0.6715, 0.6798], ["O", 0.7544, 0.1302, 0.9509], ["O", 0.0353, 0.5348, 0.5803]]}, "definitions": "The barrier for holes is the channel's valence edge less the insulator's, and that for electrons is the insulator's conduction edge less the channel's. By our own rule, the glass's valence edge passes over one filled level for every 20 anions, which in oxides usually puts it 0.2 to 0.7 eV under the highest, and with nitrogen can put it further. Its conduction edge passes over up to as many empty levels that are spread over fewer than ten atoms.", "run_times": ["r²SCAN and HSE06 on the channel's crystal in our DFT code (8 atoms): 118 s on 16 vCPUs (AMD EPYC).", "melt, quench and vibrations of the glass with PET-MAD, 6 runs (119 atoms): 1,652 to 2,579 s each on 4 vCPUs (AMD EPYC).", "r²SCAN relaxation of the glass in our DFT code, 6 runs (119 atoms): 101 to 241 s each on 16 vCPUs (AMD EPYC, Intel Xeon).", "levels of the glass in our DFT code, once with HSE06 and twice with dielectric-dependent PBE0, 6 runs (119 atoms): 208 to 285 s each on 16 vCPUs (AMD EPYC).", "melt and quench of the insulator on the channel with PET-MAD, 10 runs (268 atoms): 593 to 1,641 s each on 16 vCPUs (AMD EPYC, Intel Xeon).", "r²SCAN relaxation of the stack in our DFT code, 10 runs (268 atoms): 239 to 517 s each on 16 vCPUs (AMD EPYC, Intel Xeon)."]}